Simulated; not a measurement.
{"formula": "CaSn(BO3)2", "space_group": "R-3", "property": "core-level shift in X-ray photoemission", "of": {"line": "Sn 3d", "reference": "white tin, in space group 141"}, "method": {"name": "r²SCAN without spin–orbit coupling, with a core electron taken out of one atom in a supercell of 80 atoms, and the valence electrons relaxed (ΔSCF). Our own script subtracts the reference crystal's result", "program": "VASP 6.6.1, with our DFT code and pydefect 0.10.1 for a charged supercell's images", "known_error": "In our tests on 16 lines of oxides with a gap, 11 shifts were 0.4 to 1.5 eV above the measured ones, by 1.1 on average, and the others, which were Ti's and those of the narrow-gap Bi₂O₂Se, were up to 0.8 below them."}, "notes": ["The hole leaves the supercell charged. The screening part includes a correction of +0.68 eV for its periodic images, with the electrons' permittivity of 2.8 to 3.2 that our DFT code gives in r²SCAN.", "Counted from the valence band's top, as the known error's measurements of such crystals are too, a shift tells as much of that top as of the atom's charge. Counted from the Fermi level, as most spectra are, the line would lie higher by up to that top's real distance from the conduction band. The top is r²SCAN's, whose error differs between kinds of state, so a small shift between two crystals with unlike tops may be the functional's.", "A positive shift is a higher binding energy than the reference's. The initial-state part is from the level's depth in the ground state, and the screening part is positive where the hole is screened less well than in the reference. Satellites, vibrations and surfaces are left out.", "The level's depth is from the crystal's own cell, and the screening part from two runs of the supercell with the same settings, with the hole and without. There the hole's atom is a species of its own, and the others may have softer PAW files.", "The reference was calculated at its measured structure.", "The remaining notes are on the crystal's structure and ground state.", "The gap in r²SCAN is typically 20 to 30% too narrow, by our tests."], "structure": {"cell": {"a": 4.868, "c": 16.104}, "sites": [["Ca", "3a", 0, 0, 0], ["Sn", "3b", 0, 0, 0.5], ["B", "6c", 0, 0, 0.2396], ["O", "18f", 0.0292, 0.7331, 0.2419]], "relaxed_in": "r²SCAN", "starting_structure": "a measured one from the Crystallography Open Database"}, "values": {"binding_energy_from_the_valence_band_top_eV": 484.66, "binding_energy_shift_eV": -0.24, "initial_state_part_eV": -2.37, "screening_part_eV": 2.14, "counted_from": "the valence band's top", "reference_counted_from": "the Fermi level"}, "ground_state": {"method": "r²SCAN", "program": "our DFT code", "energy_above_hull_meV_per_atom": 0, "magnetic_order": "none"}, "run_times": {"this_property": ["Our DFT code, r²SCAN DFPT permittivity and Born charges with their ground state (10 atoms, 98 k-points, 98-point k-mesh for the density and further k-points of its own for the field's response): 5 s on 16 vCPUs (AMD EPYC).", "pydefect, image-charge correction: 1 s on 4 vCPUs (Intel Xeon).", "Its runs, timed or not, include those on its reference."]}}